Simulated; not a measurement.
{"formula": "Ca2Fe7O11", "space_group": "C2/m", "property": "refractive index and optical absorption", "method": {"name": "r²SCAN+U by independent particles, moved to HSE06's gap, without excitons, local fields, phonons or spin–orbit coupling", "program": "dft", "known_error": "We have no test on magnets, and in our tests on 54 other crystals with direct gaps over 1.2 eV, it missed the refractive index measured below the gap by 3% on average."}, "notes": ["Those differ slightly, which adds to the error of any difference between the runs, and can by itself fail a check.", "In a magnet one shift for all transitions is crude, and those within an ion's own shell, which colour many such crystals, are missing.", "HSE06 can hold up moments and open a false gap in a compound that is really a metal, as many with one d electron or a mixed valence are.", "The onsets share the error of HSE06's gap. In our tests on 44 magnetic insulators of 3d metals, HSE06 missed the measured gap, mostly an edge of absorption, by 0.7 eV on average, and was usually too wide.", "The remaining notes are on the crystal's structure and ground state.", "In our tests on oxides, the gap in r²SCAN with a U missed measured ones by 0.5 eV on average, and was about as often too wide as too narrow.", "r²SCAN+U can choose the wrong magnetic order, or give one to a crystal that really has none."], "caution": "Some of these results are doubtful; see the notes after them.", "values": {"refractive_index_at_long_wavelengths": 2.29, "electronic_permittivity": 5.23, "refractive_index_at_589_nm": 2.46, "refractive_index_at_589_nm_by_polarisation": {"at 10° from c": 2.38, "nearly perpendicular to the bc plane": 2.46, "along b": 2.55}, "birefringence_at_long_wavelengths": 0.068, "birefringence_at_589_nm": 0.171, "abbe_number": null, "onset_of_direct_absorption_at_1_per_μm_eV": 1.78, "onset_above_band_gap_eV": 1.03, "onset_of_direct_absorption_at_10_per_μm_eV": 2.95, "direct_absorption_at_589_nm_per_μm": 0.34, "efficiency_of_an_ideal_solar_cell_0.5_μm_thick_by_direct_absorption_percent": 7.0}, "structure": {"cell": {"a": 10.196, "b": 3.03, "c": 14.115, "beta": 101.69}, "sites": [["Ca", "4i", 0.4107, 0, 0.7743], ["Fe", "2a", 0, 0, 0], ["Fe", "4i", 0.1264, 0, 0.453], ["Fe", "4i", 0.2976, 0, 0.1006], ["Fe", "4i", 0.3726, 0, 0.3544], ["O", "2d", 0, 0.5, 0.5], ["O", "4i", 0.0035, 0, 0.6719], ["O", "4i", 0.0614, 0, 0.8775], ["O", "4i", 0.2352, 0, 0.5938], ["O", "4i", 0.2589, 0, 0.2279], ["O", "4i", 0.3342, 0, 0.9502]], "relaxed_in": "r²SCAN+U (U = 2.5 eV on Fe)", "starting_structure": "a calculated one from the Materials Project"}, "ground_state": {"method": "r²SCAN+U", "program": "dft", "energy_above_hull_meV_per_atom": 13, "magnetic_order": "antiferromagnetic"}, "notes_on_the_results": {"notes": ["Every transition is moved up by 0.43 eV, which makes the least direct gap 1.23 eV, as in HSE06. The band gap in HSE06 is 0.75 eV, and without phonons nothing is absorbed between the two.", "The transition across r²SCAN+U's least direct gap is forbidden or nearly so: its Kane energy 2|p|²/m is under 0.01 eV. No transition at that point up to 3.0 eV higher has a mean Kane energy of 1 eV.", "Direct absorption that is under 1 per μm, but can still matter in a thick piece, begins at the least direct gap of 1.23 eV.", "Some polarisation reaches 1 per μm at 1.52 eV, but from 1.91 to 2.30 eV none does, and only at 2.42 eV do they all. The first polarisation lies perpendicular to the ab plane and the last at 5° from c, 19° apart. In between, the strongest absorption falls back to 0.38 per μm, at 2.06 eV.", "Up to 8 eV, the mean ε₂, smoothed, has 6 peaks, of which the lowest in energy and the most prominent are 0.22 at 1.8 eV, 4.4 at 4.0 eV, 5.2 at 4.8 eV and 3.9 at 6.1 eV.", "Light of 589 nm lies above the direct gap, so the index there is the real part of a complex one, which we haven't tested and which can change fast with the wavelength. The mean index rises by 0.3093 from 656 to 486 nm, for an Abbe number of 4.7, which doesn't count, since the crystal absorbs at or near those wavelengths.", "Sunlight (AM1.5G) offers 57.6 mA/cm² above the band gap of 0.75 eV, of which a film 500 nm thick on a mirror, with no reflection at its front, absorbs 17.3 by direct transitions. With only the radiative loss of a perfect absorber with that gap, a film's efficiency would be 7.0%. With so indirect a gap a real film also absorbs with a phonon's help, as silicon does, and could be far more efficient.", "A weaker band lies below the main absorption, and the onset at 1 per μm may be either's.", "The remaining notes are on the crystal's structure and ground state.", "The lowest calculated mixture of competing phases rests on the fitted energy of Fe, with which that metal's compounds are usually off by 0.1 eV for each of its atoms, and seldom by over 0.3. Alloys and other metal-rich compounds of Fe are left out in r²SCAN+U, and one of them might lower the mixture."]}, "run_times": {"this_property": ["HSE06 single point with band energies (40 atoms, 27 k-points, bands at 4 k-points, spin-polarised): 2.0 min on 32 vCPUs (AMD EPYC).", "PBEsol+U single point, 2 runs (40 atoms, 15 k-points, spin-polarised): 16 to 25 s each on 4 vCPUs (AMD EPYC).", "PBEsol+U search for the lowest filling of the orbitals (40 atoms, 15 k-points, spin-polarised, light settings): 75 s on 16 vCPUs (AMD EPYC).", "HSE06 single point with band energies (40 atoms, 27 k-points, bands at 4 k-points, spin-polarised): 10 min on 32 vCPUs (AMD EPYC).", "r²SCAN+U single point with independent-particle optics, 2 runs (40 atoms, 96 k-points, spin-polarised): 93 s (1 k-point for the optics, 139 empty bands) and 93 min (191 empty bands) on 16 vCPUs (AMD EPYC).", "Together these used 32 vCPU-hours."]}}